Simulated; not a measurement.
{"formula": "MgB2", "space_group": "P6/mmm", "property": "barrier to an atom's migration", "of": {"atom": "B", "mechanism": "vacancy", "path": "the easiest"}, "method": {"name": "r²SCAN in a supercell, on paths from nudged elastic bands in the learned potential PET-MAD", "program": "The DFT code, with UPET 0.3.1 and ASE 3.30 for the paths"}, "notes": ["The barrier is the least energy, above the lowest form of one isolated vacancy, at which the hops that were found join into an endless path. The energy to make the vacancy, its binding to other defects, and zero-point motion are left out.", "The supercell has 54 atoms and repeats every 8.8 Å, with the crystal's lattice held. The vacancy is neutral, since the crystal is a metal.", "The potential's own values and the size corrections come from structures that the learned potential PET-MAD relaxed and DFT didn't. The potential was trained on r²SCAN.", "Each energy has its own size correction, for the strain between the defect and its periodic copies, which the potential finds in a cell of 324 atoms.", "Fixed settings of the search for hops, unless a run says otherwise: BFGS relaxes the defect's forms to 0.015 eV/Å or for 150 steps, whichever comes first. A band starts with 5 to 9 images between its ends, and has springs of 1 eV/Å² and the improved tangent. FIRE moves it to 0.3 eV/Å or for 25 steps, and then, with its top image climbing and looser limits for the others, to 0.04 eV/Å or for 80 steps. A band that passes a resting place is split there. A top image that hasn't settled is then moved on its own, by BFGS. A hop is given up if its ends relax to other places, if over 0.12 eV/Å is left on its top image, or if an atom jumps over 2.2 Å between images. In a larger cell BFGS relaxes each form and saddle to 0.01 eV/Å or for 110 steps, with a saddle kept from moving along its band. Any band still running 120 minutes into the search is stopped, and so is any relaxation at 180 minutes.", "Fixed settings of DFT's correction of a hop: it takes up to 10 quasi-Newton steps, which start from the potential's force constants and move no atom over 0.2 Å. They end once the next is predicted to change the energy by under 0.02 eV, or 0.06 after the last that is allowed, and that change is added. A saddle whose first forces reach 0.15 eV/Å (rms) is also tested by a step off it, if any step is left."], "caution": "Some of these results are doubtful; see the notes after them.", "structure": {"cell": {"a": 3.068, "c": 3.514}, "sites": [["Mg", "1a", 0, 0, 0], ["B", "2d", "1/3", "2/3", 0.5]], "relaxed_in": "r²SCAN", "starting_structure": "a measured one from the Crystallography Open Database"}, "values": {"barrier_eV": 2.04, "path_crosses_the_crystal": "in the ab plane", "hops_calculated_in_DFT": [{"between": "two B sites", "length_Å": 1.77, "direction": "along ⟨1 −1 0⟩", "saddle_above_the_lowest_form_eV": 2.04}], "neighbours_of_the_moving_atom": {"at_the_limiting_saddle": "2 B at 1.99 Å and 4 Mg at 2.27 to 2.56 Å", "nearest_other_atom_there": "B at 2.86 Å", "nearest_B_there_had_they_not_moved": "2.11 Å", "nearest_B_when_it_is_on_its_lattice_site": "3 at 1.77 Å"}, "size_correction_in_the_barrier_eV": -0.2, "by_the_learned_potential_alone": {"barrier_eV": 1.61, "energies_along_the_limiting_hop_without_size_correction_eV": [0.0, 0.59, 1.5, 1.8, 1.55, 0.64, 0.03], "limiting_hop_bows_by_Å": 0.5}}, "ground_state": {"method": "r²SCAN", "program": "dft", "energy_above_hull_meV_per_atom": 0, "magnetic_order": "none"}, "notes_on_the_results": {"notes": ["On the potential's vacancy and saddle, r²SCAN found forces of 0.19 eV/Å (rms). Relaxing them in r²SCAN moved atoms by up to 0.11 Å. That took 1 step for the vacancy and 2 steps for the saddle.", "No barrier is given for all three directions, since the search in the learned potential failed to reach the saddle of a hop that may decide the barrier, and a second search, in PET-OMat, gave no sound path either.", "In the supercell the potential has 1.80 eV for the saddle that limits its own easiest path, and on the same structures, with no atom moved, a second potential, PET-OMat, has 1.87 eV.", "The search follows a limited number of forms and hops, and can miss a lower path. Of 6 candidate hops, 2 were followed to a saddle."]}, "run_times": {"this_property": ["The learned potential PET-MAD, relaxations and nudged elastic bands for a vacancy's hops (53 atoms, at least 2 paths, minima and saddles relaxed again with 323 atoms): 8.5 min on 16 vCPUs (AMD EPYC).", "The learned potential PET-MAD, finite-difference Hessian to precondition DFT's steps, 2 runs (53 atoms): 28 s each on 4 vCPUs (Intel Xeon).", "r²SCAN single point, 6 runs (53 atoms, 5×5×5 k-mesh): 20 to 54 s each on 16 vCPUs (AMD EPYC), summing to 3.5 min.", "Together these used 3.2 vCPU-hours."]}}